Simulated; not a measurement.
{"formula": "Ba8PdO2", "space_group": "C2/m", "property": "electric field gradients and quadrupole couplings", "method": {"name": "r²SCAN+rVV10", "program": "dft", "known_error": "In our tests on 74 crystals, none a known magnet or with a U, 83 quadrupole couplings lay typically 10% from the measured ones, but small ones can be far off, and in four salts with nearly degenerate d orbitals Fe's Mössbauer splittings were mostly 1.6 to 3 times too large."}, "notes": ["The gradients are for atoms at rest. Vzz is the tensor's principal value of largest size. A coupling is the size of eQVzz/h, for the isotope's tabulated quadrupole moment Q (Stone, IAEA, INDC(NDS)-0833, 2021). A site's number counts its element's sites in the structure's order.", "The gradients are those of the magnetic state, whose order, uneven filling of the orbitals or slight distortion can give a site a gradient or an asymmetry that the structure's symmetry forbids. Where it makes a site's atoms differ, the largest is given. An NQR line leaves out the hyperfine field of that order, which would split it.", "The remaining notes are on the crystal's structure and ground state.", "r²SCAN+rVV10 can give a metal moments that are too large, or that the real one lacks, and can choose the wrong order."], "caution": "Some of these results are doubtful; see the notes after them.", "structure": {"cell": {"a": 14.477, "b": 10.159, "c": 7.391, "beta": 92.34}, "sites": [["Ba", "4i", 0.1668, 0, 0.3078], ["Ba", "4i", 0.3575, 0, 0.7336], ["Ba", "8j", 0.1102, 0.1979, 0.7675], ["Pd", "2a", 0, 0, 0], ["O", "4i", 0.1936, 0, 0.6512]], "relaxed_in": "r²SCAN+rVV10", "starting_structure": "a calculated one from the Alexandria database"}, "values": {"sites": {"Ba1": {"Vzz_1e21_V_per_m2": -17.7, "asymmetry": 0.05, "isotope": "137Ba", "quadrupole_coupling_size_MHz": 101, "highest_NQR_line_MHz": 50.4}, "Ba2": {"Vzz_1e21_V_per_m2": -15.4, "asymmetry": 0.07, "isotope": "137Ba", "quadrupole_coupling_size_MHz": 87.8, "highest_NQR_line_MHz": 43.9}, "Ba3": {"Vzz_1e21_V_per_m2": -12.5, "asymmetry": 0.19, "isotope": "137Ba", "quadrupole_coupling_size_MHz": 71.6, "highest_NQR_line_MHz": 36.0}, "Pd": {"Vzz_1e21_V_per_m2": null}, "O": {"Vzz_1e21_V_per_m2": -0.75, "asymmetry": 0.37, "Vzz_axis": "along a", "isotope": "17O", "quadrupole_coupling_size_MHz": 0.463, "highest_NQR_line_MHz": 0.136}}}, "ground_state": {"method": "r²SCAN+rVV10", "program": "dft", "energy_above_hull_meV_per_atom": 21, "magnetic_order": "ferromagnetic", "kind_of_order_is_decided_in_this_method": false}, "notes_on_the_results": {"notes": ["In 10²¹ V/m², Vzz comes out as +4.66 (asymmetry 0.10) at Pd. That isn't given as a value, since it's what is left of large parts that cancel, on which our codes have disagreed.", "At O, a coarser mesh of k-points changes the gradient by 22%.", "By Löwdin's projections, O's p orbital along the axis of Vzz holds 1.66 electrons, and the two across it 1.65 each on average. These counts move charge from anions to cations, so they compare only between sites with like neighbours, and to about 0.03 electron. In our tests an imbalance of under 0.2 electron followed the gradient poorly.", "At Ba1, Ba2 and Ba3, a coarser mesh of k-points may change the gradient by up to a quarter, or by 0.04 × 10²¹ V/m² where it is small.", "The remaining notes are on the crystal's structure and ground state.", "The magnetic order is undecided, since no order with opposed spins was tried."]}, "run_times": {"this_property": ["r²SCAN+rVV10 single point with electric field gradients, 2 runs (11 atoms, spin-polarised): 11 min (192 k-points) and 70 min (384 k-points) on 16 vCPUs (AMD EPYC).", "r²SCAN+rVV10 single point (11 atoms, 192 k-points, spin-polarised): 12 min on 16 vCPUs (AMD EPYC).", "Together these used 25 vCPU-hours."]}}